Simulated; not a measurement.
{"reaction": "Ga(dmap) → Ga + dmap", "what": "Loss of dmap from (1-dimethylamino-2-propoxo)gallium as a radical, in the gas", "ligands": {"dmap": "1-dimethylamino-2-propoxo"}, "about": "Each species is calculated as one uncharged molecule in vacuum, in its lowest form found, whatever its form in a real solid, liquid or vapour. Molecules are chosen to fill series, and some have never been made.", "series": ["Loss of dmap from M(dmap) as a radical, in the gas", "Loss of X from GaX as a radical, in the gas"], "method": {"program": "The DFT code, in Gaussian basis sets, with all electrons and scalar relativity (X2C).", "structures": "Shapes, conformers and spins were searched with the learned potential OrbMol-v2. The lowest few of each spin were then relaxed in PBE0-D3(BJ), which also gave the harmonic vibrations. That used x2c-TZVPPall on C and H, and the energies' basis on other atoms.", "energies": "Single points on those structures, each with a search for lower electronic states, in x2c-TZVPPall (quadruple zeta from K on) with added diffuse functions, and with no counterpoise correction. Open shells are unrestricted, and so is a singlet where that lowers it. Each species has the spin that is lowest in ωB97M-V, which is the main method. ωB97M(2) is a double hybrid.", "CCSD(T)": "On restricted Hartree–Fock orbitals, in x2c-TZVPPall, plus MP2's change on going to x2c-QZVPPall with added diffuse functions. Hf to Hg instead have cc-pwCVTZ-PP and cc-pwCVQZ-PP, with core potentials. The valence is correlated, with any shells just under it, and the rest is frozen. It isn't extrapolated to a complete basis.", "thermal_terms": "An ideal gas at 1 bar, of rigid rotors with PBE0-D3(BJ)'s unscaled harmonic vibrations. The entropy of modes under about 100 cm⁻¹ is damped by Grimme's formula. Only one conformer counts, so entropies and free energies of floppy molecules are rough. All the methods share these terms, and the spin–orbit shift.", "charges_and_bond_orders": "Intrinsic charges and spin populations come from the DFT code's own form of intrinsic atomic orbitals, and bond orders are Wiberg–Mayer indices in similar orbitals.", "spin_orbit_coupling": "Only degenerate radicals' first-order lowering is counted, from their PBE0 orbitals, or for a free atom from the DFT code's built-in PBE atom."}, "check_against_measurements": "This reaction counts as unchecked, as the check had too few cases like it. On 36 measured main-group bond enthalpies (nearly all to H, halogens or alkyls, and none of them to Ga or In), ωB97M-V is off by a mean of 10 kJ/mol (3.1%), and passes the marks that were set beforehand.", "check_of_the_search": "Of 139 random reactions that were searched again, with 2.5 times the effort and other random starts, 0 of 263 species and 2 of 32 saddles came out over 4 kJ/mol lower. The largest fall in a barrier was 41 kJ/mol (13%). The reaction enthalpies moved by a mean of 0.1 kJ/mol (0.04%). That leaves out 1 whose repeat hadn't ended.", "products_less_reactants": {"enthalpy_at_298_K_kJ_per_mol": {"ωB97M-V": 427.4, "PBE0-D3(BJ)": 407.5, "r²SCAN-D4": 401.4, "ωB97M(2)": 440.1, "CCSD(T)": 443.9}, "agreement": "The 5 values agree on its sign. They span 43 kJ/mol, or 10% of ωB97M-V's.", "its_parts_kJ_per_mol": {"ωB97M-V electronic energy": 440.9, "spin–orbit shift": -7.1, "PBE0-D3(BJ) zero-point energy": -9.4, "heating to 298 K": 3.0}, "PBE0-D3(BJ)_entropy_at_298_K_J_per_mol_K": 138, "ωB97M-V_Gibbs_energy_at_1_bar_kJ_per_mol": {"298 K": 386, "500 K": 357, "700 K": 328}, "D3(BJ)_dispersion's_part_of_PBE0's_value_kJ_per_mol": 11.8}, "the_broken_bond_in_PBE0-D3(BJ)": {"ligand": "dmap", "binds": "by 2 of its 2 possible donor atoms", "distances_Å": {"Ga–O": 1.857, "Ga–N": 2.415}, "sum_of_those_bonds'_orders": 1.14, "ligand's_intrinsic_charge_e": -0.32, "ligand's_Bader_charge_e": -0.65, "electronic_energy_to_part_the_unrelaxed_fragments_kJ_per_mol": 453, "their_relaxation_afterwards_kJ_per_mol": {"the rest": 0, "the ligand": -34}}, "ceilings_on_the_rate": {"method": "A rough ceiling, as no path was searched: the equilibrium constant, times the rate at which the two products would rejoin if every collision of hard spheres 5 Å across did so, and at most kT/h. A barrier to rejoining, a change of spin or the need to line up makes the real rate lower, perhaps by powers of ten. It's the forward rate alone, in the high-pressure limit, so a small molecule at a reactor's pressure can be far slower, and a surface far faster. The rates aren't checked against measurements, and an error of 10 kJ/mol changes one 8-fold at 300 °C. The methods share their entropies, whose error can be tenfold too, and isn't in the spread.", "200 °C": {"log10_of_the_rate_per_s": {"ωB97M-V": -30.1, "PBE0-D3(BJ)": -27.9, "r²SCAN-D4": -27.2, "ωB97M(2)": -31.5, "CCSD(T)": -31.9}, "spread_across_methods_in_powers_of_ten": 4.7, "in_ωB97M-V": {"set_by": "the products' parting", "ΔH_kJ_per_mol": 429, "log10_of_the_prefactor_of_exp(−ΔH/RT)_per_s": 17.2}}, "300 °C": {"log10_of_the_rate_per_s": {"ωB97M-V": -21.9, "PBE0-D3(BJ)": -20.0, "r²SCAN-D4": -19.5, "ωB97M(2)": -23.0, "CCSD(T)": -23.4}, "spread_across_methods_in_powers_of_ten": 3.9, "in_ωB97M-V": {"set_by": "the products' parting", "ΔH_kJ_per_mol": 430, "log10_of_the_prefactor_of_exp(−ΔH/RT)_per_s": 17.3}}, "400 °C": {"log10_of_the_rate_per_s": {"ωB97M-V": -16.1, "PBE0-D3(BJ)": -14.5, "r²SCAN-D4": -14.0, "ωB97M(2)": -17.0, "CCSD(T)": -17.3}, "spread_across_methods_in_powers_of_ten": 3.3, "in_ωB97M-V": {"set_by": "the products' parting", "ΔH_kJ_per_mol": 430, "log10_of_the_prefactor_of_exp(−ΔH/RT)_per_s": 17.3}}}, "species": [{"species": "Ga(dmap)", "name": "(1-dimethylamino-2-propoxo)gallium", "formula": "C5H12GaNO", "spin": "singlet", "spins_tried": ["singlet", "triplet"], "starts_relaxed": {"by the learned potential": 30, "by DFT, until clearly higher": 2}, "in_PBE0-D3(BJ)": {"bonds_to_the_centre": [{"ligand": "dmap", "count": 1, "binds": "by 2 of its 2 possible donor atoms", "distances_Å": {"Ga–O": 1.857, "Ga–N": 2.415}, "sum_of_those_bonds'_orders": 1.14, "ligand's_intrinsic_charge_e": -0.32}], "angles_degrees": {"N–Ga–O": [78]}, "centre's_charge_e": {"intrinsic": 0.32, "Bader": 0.65}, "dipole_moment_D": 4.0, "highest_filled_level_eV": -5.91, "orbital_gap_eV": 5.27, "zero_point_energy_kJ_per_mol": 450.9, "entropy_at_298_K_J_per_mol_K": 415, "strongest_harmonic_infrared_bands_[cm⁻¹,km/mol]": [[599, 69], [969, 54], [1173, 94], [2940, 52], [2997, 154]], "atoms_Å": "Ga 0.000 0.000 0.000; O -0.680 1.218 -1.226; C -1.600 2.210 -0.907; C -2.550 2.463 -2.063; C -2.382 1.813 0.343; N -1.495 1.301 1.380; C -0.677 2.345 1.974; C -2.211 0.557 2.399; H -1.071 3.157 -0.702; H -3.098 1.549 -2.303; H -3.267 3.254 -1.829; H -1.984 2.759 -2.946; H -3.067 1.004 0.071; H -2.984 2.655 0.717; H -1.290 3.101 2.483; H -0.085 2.841 1.205; H 0.006 1.903 2.701; H -2.772 -0.255 1.936; H -1.501 0.126 3.106; H -2.913 1.194 2.955"}}, {"species": "Ga", "name": "gallium atom", "formula": "Ga", "spin": "doublet", "⟨S²⟩_in_ωB97M-V": 0.753, "spins_tried": ["doublet", "quartet"], "in_PBE0-D3(BJ)": {"centre's_intrinsic_spin_population": 1.0, "dipole_moment_D": 0.0, "highest_filled_level_eV": -3.76, "orbital_gap_eV": 1.87, "zero_point_energy_kJ_per_mol": 0.0, "entropy_at_298_K_J_per_mol_K": 169, "atoms_Å": "Ga 0.000 0.000 0.000"}}, {"species": "dmap", "name": "1-dimethylamino-2-propoxyl radical", "formula": "C5H12NO", "smiles": "C[C@H]([O])CN(C)C", "spin": "doublet", "⟨S²⟩_in_ωB97M-V": 0.758}], "run_times": ["search over shapes, conformers and spins, with the learned potential OrbMol-v2, 2 runs (19 to 20 atoms): 47 to 93 s each on 4 vCPUs (AMD EPYC).", "PBE0-D3(BJ) relaxations and vibrations, in the DFT code, 2 runs (19 to 20 atoms): 68 to 269 s each on 8 vCPUs (AMD EPYC).", "single points in four functionals, with PBE0's charges and bond orders, in the DFT code, 2 runs (19 to 20 atoms): 81 to 139 s each on 8 vCPUs (AMD EPYC).", "PBE0-D3(BJ) relaxations and vibrations, in the DFT code (1 atoms): 8 s on 4 vCPUs (AMD EPYC).", "single points in four functionals, with PBE0's charges and bond orders, in the DFT code (1 atoms): 12 s on 4 vCPUs (AMD EPYC).", "CCSD(T) in a triple-zeta basis, and MP2 in a quadruple-zeta one, in the DFT code (20 atoms): 626 s on 16 vCPUs (AMD EPYC).", "CCSD(T) in a triple-zeta basis, and MP2 in a quadruple-zeta one, in the DFT code (1 atoms): 7 s on 4 vCPUs (AMD EPYC).", "CCSD(T) in a triple-zeta basis, and MP2 in a quadruple-zeta one, in the DFT code, in which at least one calculation stopped for want of memory (19 atoms): 91 s on 16 vCPUs (AMD EPYC).", "CCSD(T) in a triple-zeta basis, and MP2 in a quadruple-zeta one, in the DFT code (19 atoms): 592 s on 32 vCPUs (AMD EPYC).", "PBE0-D3(BJ) single points of the two unrelaxed fragments, in the DFT code (19 atoms): 28 s on 4 vCPUs (AMD EPYC)."]}